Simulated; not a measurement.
{"formula": "Ca2PdCu4Ga3", "space_group": "P-4m2", "property": "orbital make-up of the electronic states", "method": {"name": "r²SCAN, with Löwdin's projections of the states", "program": "our DFT code", "known_error": "In our tests on 61 crystals, our DFT code and VASP agreed within 0.05 eV on a centre and 1 point on a share nine times in ten, but another choice of orbitals often changes a share by 10 to 60% of itself, and typically moves a centre by 0.1 eV, or by 0.3 for an early metal's d and 0.7 for a metal's p."}, "notes": ["Our DFT code projects the states on free atoms' orbitals, made orthogonal by Löwdin's method, and our own script averages over energy, so counts and shares are approximate.", "A shell's centre is the mean energy of the middle 80% of its filled states, over all its element's atoms, and its marks are the means around their 10% and 90% points. Its count includes its share of the bonds, so a formally empty shell has one too.", "Energies are from the Fermi level, and states are counted down to −12 eV, or −17 for Ga 4s and Ga 4p. A shell may have gaps between its marks, so its centre is a mean and needn't be a level. Weight in a distant band can pull a mark far out, and the centre too.", "Densities of states are of both spins, and are converged to about 5%, except beside narrow peaks and in dips. Those at the Fermi level are averaged over about 0.1 eV, so beside a steep edge they take in its tail.", "The rest of the states lies in shells that aren't named, such as most elements' outer s, or in no orbital, as between the atoms. Most metals' empty p shells aren't projected on, so their neighbours' counts and shares take in part of that weight.", "The empty d shell of Ca is projected on for the shares, and not for the counts.", "The d shell of Ca is wide enough to take in part of the neighbours' states, so its weight at the Fermi level can be too high."], "structure": {"cell": {"a": 4.055, "c": 10.531}, "sites": [["Ca", "2g", 0, 0.5, 0.2496], ["Pd", "1a", 0, 0, 0], ["Cu", "1c", 0.5, 0.5, 0.5], ["Cu", "1d", 0, 0, 0.5], ["Cu", "2g", 0, 0.5, 0.8566], ["Ga", "1b", 0.5, 0.5, 0], ["Ga", "2g", 0, 0.5, 0.6273]], "relaxed_in": "r²SCAN", "starting_structure": "a calculated one from the Alexandria database"}, "values": {"filled_shells": {"Pd 4d": {"electrons_per_atom": 9.5, "centre_eV": -3.01, "lower_mark_eV": -4.4, "upper_mark_eV": -1.4}, "Cu 3d": {"electrons_per_atom": 9.7, "centre_eV": -3.23, "lower_mark_eV": -4.1, "upper_mark_eV": -2.2}, "Ga 4s": {"electrons_per_atom": 1.5, "centre_eV": -6.42, "lower_mark_eV": -8.4, "upper_mark_eV": -1.4}, "Ga 4p": {"electrons_per_atom": 2.8, "centre_eV": -2.62, "lower_mark_eV": -5.2, "upper_mark_eV": -0.4}}, "states_at_the_fermi_level_per_eV_per_atom": 0.42, "mean_states_per_eV_per_atom_in_ranges_from_the_fermi_level": {"−1.5 to 0 eV": 0.44, "−0.3 to 0 eV": 0.44, "0 to 0.3 eV": 0.42, "0 to 1.5 eV": 0.41}, "shares_at_the_fermi_level_percent": {"Ga 4p": 46, "Ca 3d": 17, "Cu 3d": 12, "Pd 4d": 6, "Ga 4s": 5, "the rest": 14}, "states_at_the_fermi_level_per_eV_per_atom_of_its_element": {"Ca 3d": 0.37, "Pd 4d": 0.24, "Cu 3d": 0.12, "Ga 4s": 0.073, "Ga 4p": 0.65}}, "ground_state": {"method": "r²SCAN", "program": "our DFT code", "energy_above_hull_meV_per_atom": 78, "magnetic_order": "none"}, "notes_on_the_results": {"notes": ["Within 1.5 eV of the Fermi level the density of states, per eV and atom and averaged over about 0.1 eV, is highest (0.58) at −0.75 eV. Within 1.5 eV of the Fermi level it is lowest (0.31) at −1.25 eV."]}, "run_times": {"this_property": ["Our DFT code, r²SCAN single point with density of states, 2 runs (10 atoms, 324 k-points, 1,792-point k-mesh for the density of states): 57 to 62 s each on 16 vCPUs (Intel Xeon).", "Of these, the runs added for the analysis of the shells (methods run: r²SCAN) used 17 vCPU-minutes.", "Of these, the runs added for the analysis of the Fermi level (methods run: r²SCAN) used 15 vCPU-minutes.", "A calculation may also rest on runs that weren't added for it."]}}